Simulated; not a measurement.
{"material": "amorphous Hf₂Si₂O₅N₂", "defect": "Ni in place of Si", "method": "These results are calculated by density functional theory, in the hybrid HSE06 unless a key names another functional. The film is modelled by 6 periodic cells, with no surface, which were chosen from 12 for a low energy, a wide gap and few dangling bonds. First the learned potential PET-MAD-S 1.6 quenched them from the melt at about 70 K/ps, with springs to keep hot anions from pairing. r²SCAN then aged each by keeping whichever of over 100 local disturbances lowered it, and r²SCAN+rVV10 relaxed it to zero stress. Plain r²SCAN then relaxed its atoms once more. Each site is a random Si atom of a cell. The film only relaxes about the defect, and isn't melted or annealed with it, so an impurity that was there during growth may be bonded otherwise. Our plane-wave PAW DFT code relaxed each charge at fixed volume and spin, first in r²SCAN (500 eV) from distorted starts and from the neighbouring charges' structures, and then in HSE06 (450 eV) from the best of those, at Γ. Spin–orbit coupling and zero-point motion are left out. Charged cells have Kumagai and Oba's correction, and vertical levels that of Gake et al., both in our own code, with the film's dielectric constants from perturbation theory in r²SCAN, at Γ in one to three of its cells.", "known_error": "In our tests, mostly on vacancies, H and main-group guests in oxides and nitrides, a site's thermodynamic level in HSE06 moved by 0.05 eV in VASP at the same structures (root mean square), by 0.2 in a cell four times as large, and by 0.2 with 60% more starts, which moved a mean of six sites by 0.1. Most hardly moved, and a few by 1 eV or more. Those starts moved HSE06's vertical levels by 0.4 eV, and formation energies in both HSE06 and r²SCAN by 0.2, apart from two sites in Si₃N₄. Where we compared them, HSE06's gaps of such cells lay from about 1.5 eV under measured ones (SiO₂ and AlN) to about 1 over (Nb₂O₅), so whether a level near an edge is in a real film's gap isn't settled.", "check_against_measurements": "We found no measured level of an identified defect in an amorphous nitride. In HSE06, eleven vertical levels in amorphous oxides were 0.9 eV from measured absorption, photoemission and detrapping energies (root mean square), which misses our bar of 0.6, though an absorption also has the attraction that these leave out. The error in a change was 1.2 eV, against 2.1 for predicting none. HSE06's thermodynamic levels in two silicate glasses failed against redox potentials in melts: under 80% of pairs were in order, and changes were worse than predicting none. A melt compensates each charge and these cells don't, and the errors follow the defect's charge, by about 1 eV for each unit.", "definitions": "A level is the Fermi level at which two relaxed charges are equal in energy, whatever barrier lies between them. A vertical level keeps the atoms of its first charge, and has no attraction between electron and hole. Each method's edges are its own highest filled and lowest empty levels of the same cell with nothing added. They can be tail states, and they and the film's own traps can lie on the miscoordinated atoms that a fast quench leaves. U is the level at which a charge gains an electron less that at which it loses one. It is given only at sites where every carrier is on or beside the defect, and the spin on the Ni changes in both steps with no bond between anions made or broken, so its mean needn't be the difference of the mean levels. A carrier counts as spread if under about half of it lies in a sphere of 15 atoms' volume. So small a cell can't hold a shallow, hydrogen-like state. A state with no unpaired electron is spin-restricted. Each method has its own state of each charge, which is the lowest that it found, except that one with a spread carrier has to be 0.7 eV lower to count, and one with a carrier trapped elsewhere 0.5 eV. Charges that weren't tried can be lower, as the film itself can trap further carriers. A bond is any contact within 0.45 Å of the covalent radii's sum that no third atom bridges at over 80°. Formation energies have the Fermi level at the method's own valence edge, and exchange atoms with fcc Ni and Si. They leave out what the glass itself gained, where undoing the defect shows a gain. If the Ni held all the change, its formal valence would be the charge plus 4. An atom's spin or share is that in its Voronoi cell.", "charges_tried": ["+1", "0", "−1", "−2", "−3"], "site": "4 of 6", "place_angstrom": [6.72, 6.01, -0.08], "bonds_of_the_Si_that_was_there_in_r2scan": "N at 1.71, N at 1.73, N at 1.75, N at 1.80 Å", "the_host_cells_atoms_by_number_of_bonds_in_r2scan": {"Hf": {"5": 7, "6": 10, "7": 2, "9": 1}, "N": {"3": 12, "4": 8}, "O": {"2": 21, "3": 29}, "Si": {"4": 19, "5": 1}}, "structure_before_relaxing_made_from_the_r2scan_host": {"lattice_angstrom": [[10.876, -0.064, -0.208], [-0.064, 11.077, -0.252], [-0.207, -0.256, 11.695]], "positions_angstrom": {"Hf1": [4.78, 10.76, 4.33], "Hf2": [4.6, 4.97, 7.13], "Hf3": [8.33, 6.34, 6.22], "Hf4": [5.16, 3.08, 9.85], "Hf5": [0.09, 10.51, 6.63], "Hf6": [8.18, 7.62, 2.85], "Hf7": [7.34, 10.61, 2.22], "Hf8": [6.65, -0.38, 10.93], "Hf9": [1.3, 1.28, 0.93], "Hf10": [2.22, 3.99, 10.44], "Hf11": [4.92, 8.63, 1.07], "Hf12": [3.78, 6.69, 9.64], "Hf13": [10.32, 2.46, 8.62], "Hf14": [0.69, 7.73, 10.58], "Hf15": [10.52, 0.1, 3.29], "Hf16": [7.01, 2.77, 0.82], "Hf17": [1.5, 6.82, 6.31], "Hf18": [8.03, 11.08, 7.68], "Hf19": [4.77, 5.28, 1.6], "Hf20": [4.99, 7.99, 6.64], "N21": [1.23, 8.74, 6.93], "N22": [5.94, 4.15, 11.49], "N23": [5.22, 6.91, -0.14], "N24": [10.38, 5.94, 6.03], "N25": [1.42, 2.44, 9.31], "N26": [2.34, 0.2, 10.92], "N27": [2.92, 3.88, 3.04], "N28": [2.6, 6.42, 4.58], "N29": [2.5, 8.68, 9.62], "N30": [9.64, 3.83, 10.02], "N31": [3.97, 4.68, 9.17], "N32": [8.99, 10.16, 6.06], "N33": [3.35, 6.75, 7.4], "N34": [7.63, 6.15, 10.36], "N35": [4.21, 8.77, 4.86], "N36": [0.73, 7.76, 0.91], "N37": [2.93, 9.2, 0.6], "N38": [7.1, 5.98, 1.68], "N39": [9.95, 5.52, 0.33], "N40": [0.99, 3.45, 0.55], "O41": [4.41, 1.54, 3.95], "O42": [8.0, 5.79, 4.16], "O43": [3.06, 1.56, 1.74], "O44": [8.05, 7.36, 7.91], "O45": [10.43, 0.84, 11.08], "O46": [8.97, 2.98, 0.71], "O47": [1.92, 6.05, 10.22], "O48": [5.91, 6.26, 6.28], "O49": [10.16, 6.56, 9.58], "O50": [6.83, 10.48, 4.31], "O51": [2.95, 5.06, 0.72], "O52": [0.26, 1.72, 2.59], "O53": [1.83, -0.13, 8.32], "O54": [3.73, 4.13, 5.65], "O55": [3.91, 1.2, 8.81], "O56": [4.19, 7.27, 2.45], "O57": [6.6, 0.81, 1.16], "O58": [8.64, 1.17, 3.49], "O59": [5.48, 5.11, 3.51], "O60": [5.2, 10.19, 2.43], "O61": [0.64, 0.15, 5.17], "O62": [4.99, 0.52, 6.43], "O63": [2.11, 8.69, 3.16], "O64": [3.95, 9.69, 7.68], "O65": [9.67, 3.47, 4.57], "O66": [7.55, 3.47, 2.97], "O67": [4.72, 9.78, 11.01], "O68": [9.97, 7.06, 2.67], "O69": [0.77, 10.41, 1.72], "O70": [10.16, 0.51, 8.09], "O71": [6.14, -0.03, 8.81], "O72": [5.58, 7.3, 8.75], "O73": [7.81, 8.03, 4.84], "O74": [7.32, 2.53, 5.41], "O75": [7.0, 8.71, 1.55], "O76": [5.14, 3.16, 1.84], "O77": [10.6, 3.35, 6.96], "O78": [6.58, 9.43, 6.66], "O79": [10.43, 9.32, 10.37], "O80": [1.26, 4.31, 5.27], "O81": [3.6, 2.69, 10.92], "O82": [8.03, 4.54, 6.93], "O83": [9.02, 9.62, 2.91], "O84": [6.49, 1.7, 10.66], "O85": [7.12, 8.82, 10.09], "O86": [5.87, 3.34, 7.69], "O87": [8.47, -0.17, 9.84], "O88": [0.91, 5.44, 2.44], "O89": [8.6, 10.68, 0.28], "O90": [8.11, 2.01, 7.83], "Si91": [10.18, 3.81, 0.02], "Si92": [-0.07, 6.49, 1.67], "Si93": [9.51, 10.56, 10.77], "Si94": [2.67, 4.69, 4.55], "Si95": [1.86, 4.35, 1.74], "Si96": [8.36, 2.63, 4.15], "Si97": [4.78, 0.11, 7.95], "Si98": [7.03, 5.05, 3.13], "Si99": [7.62, 9.53, 5.4], "Si100": [3.04, 9.82, 10.88], "Si101": [2.33, 9.36, 8.07], "Si102": [9.25, 5.5, 10.38], "Si103": [1.62, 9.0, 1.64], "Si104": [3.32, 7.76, 3.81], "Si105": [7.16, 7.45, 9.27], "Si106": [10.62, 4.28, 5.64], "Si107": [7.31, 3.11, 6.94], "Si108": [2.34, 1.04, 9.47], "Si109": [3.94, 2.45, 2.72], "Ni110": [6.72, 6.01, -0.08]}}, "gap_in_hse06_ev": 4.31, "gap_in_r2scan_ev": 3.32, "levels": [{"charges": "+1/0", "above_valence_edge_in_hse06_ev": 1.72, "below_conduction_edge_in_hse06_ev": 2.59, "above_valence_edge_in_r2scan_ev": 1.1}, {"charges": "0/−1", "above_valence_edge_in_hse06_ev": 1.6, "below_conduction_edge_in_hse06_ev": 2.71, "above_valence_edge_in_r2scan_ev": 0.81}, {"charges": "−1/−2", "above_valence_edge_in_hse06_ev": 1.82, "below_conduction_edge_in_hse06_ev": 2.49, "above_valence_edge_in_r2scan_ev": 1.53}, {"charges": "−2/−3", "above_valence_edge_in_hse06_ev": 4.23, "below_conduction_edge_in_hse06_ev": 0.08, "above_valence_edge_in_r2scan_ev": 3.46}, {"charges": "+1/−1", "above_valence_edge_in_hse06_ev": 1.66, "below_conduction_edge_in_hse06_ev": 2.65, "above_valence_edge_in_r2scan_ev": 0.96}], "vertical_levels": [{"from_charge": "+1", "to_charge": "0", "above_valence_edge_in_hse06_ev": 2.77, "below_conduction_edge_in_hse06_ev": 1.54}, {"from_charge": "0", "to_charge": "+1", "above_valence_edge_in_hse06_ev": 0.71, "below_conduction_edge_in_hse06_ev": 3.6}, {"from_charge": "−1", "to_charge": "0", "above_valence_edge_in_hse06_ev": 0.3, "below_conduction_edge_in_hse06_ev": 4.01}, {"from_charge": "−1", "to_charge": "−2", "above_valence_edge_in_hse06_ev": 2.77, "below_conduction_edge_in_hse06_ev": 1.55}, {"from_charge": "−2", "to_charge": "−1", "above_valence_edge_in_hse06_ev": 0.9, "below_conduction_edge_in_hse06_ev": 3.41}, {"from_charge": "−3", "to_charge": "−2", "above_valence_edge_in_hse06_ev": 3.22, "below_conduction_edge_in_hse06_ev": 1.1}], "u_by_charge_in_hse06_ev": {"−2": 2.41}, "states_in_hse06": [{"charge": "+1", "unpaired_electrons": 1, "carriers": "on or beside the defect", "lowest_of_the_charges_tried_at_fermi_levels": "below 1.66 eV", "formation_energy_in_r2scan_ev": 4.65, "correction_included_in_hse06_ev": 0.15, "bonds_of_the_added_Ni": "N at 1.86, N at 1.87, N at 1.95, N at 2.23, Hf at 3.24 Å", "new_bonds_between_anions": ["N22–N23 at 1.31 Å"], "atoms_with_most_spin": [{"atom": "N23", "spin": 0.38, "from_the_added_atom_angstrom": 2.7, "bonds": "N at 1.31, Hf at 2.19, Hf at 2.42, Hf at 2.43 Å"}, {"atom": "N22", "spin": 0.26, "from_the_added_atom_angstrom": 1.9, "bonds": "N at 1.31, Ni at 1.87, Hf at 2.19, Hf at 2.36 Å"}, {"atom": "Ni110", "spin": 0.19}], "other_minima": [{"uncorrected_energy_over_this_in_hse06_ev": 1.42, "unpaired_electrons": 3, "carriers": "some trapped elsewhere in the film"}, {"uncorrected_energy_over_this_in_hse06_ev": 1.75, "unpaired_electrons": 1}, {"uncorrected_energy_over_this_in_hse06_ev": 1.92, "unpaired_electrons": 3}, {"uncorrected_energy_over_this_in_hse06_ev": 2.06, "unpaired_electrons": 3}], "unpaired_electrons_tried_in_either_method": [1, 3, 5], "starts": {"HSE06": 6, "r²SCAN": 25}, "largest_force_ev_per_angstrom": 0.014, "relaxed_positions_of_atoms_that_moved_over_0.15_angstrom": {"Hf2": [4.55, 5.02, 6.99], "Hf4": [5.66, 3.97, 9.87], "Hf8": [6.75, -0.81, 10.89], "Hf10": [2.53, 4.01, 10.4], "Hf12": [3.69, 6.8, 9.45], "Hf13": [10.52, 2.46, 8.63], "Hf16": [7.12, 2.65, 0.93], "Hf19": [4.79, 5.42, 1.82], "N22": [5.45, 5.56, 11.36], "N23": [4.99, 6.91, -0.09], "N25": [1.57, 2.45, 9.43], "N27": [3.01, 4.03, 2.96], "N30": [9.73, 3.69, 10.05], "N31": [3.94, 4.82, 8.95], "N33": [3.34, 6.89, 7.34], "N34": [7.53, 5.63, 9.94], "N38": [6.95, 5.9, 1.96], "N39": [9.66, 5.51, 0.29], "O41": [4.5, 1.63, 3.87], "O42": [7.98, 5.74, 4.31], "O43": [3.11, 1.72, 1.68], "O46": [9.07, 2.92, 0.89], "O54": [3.51, 4.11, 5.68], "O57": [6.72, 0.72, 0.93], "O59": [5.41, 5.0, 3.76], "O65": [9.63, 3.37, 4.68], "O67": [4.71, 9.63, 11.01], "O68": [9.85, 6.98, 2.62], "O71": [6.16, -0.07, 8.96], "O76": [5.25, 3.28, 1.76], "O77": [10.83, 3.36, 6.96], "O80": [1.13, 4.23, 4.94], "O81": [4.17, 3.11, 10.84], "O82": [8.19, 4.53, 6.93], "O84": [6.78, 2.57, 10.75], "O85": [7.22, 8.42, 10.29], "O86": [5.95, 3.58, 7.69], "O87": [8.47, -0.36, 9.83], "O88": [0.87, 5.49, 2.29], "O89": [8.67, 10.49, 0.26], "Si92": [-0.2, 6.48, 1.58], "Si98": [6.95, 4.96, 3.38], "Si102": [9.22, 5.31, 10.2], "Si105": [7.16, 7.19, 9.23], "Si109": [4.02, 2.58, 2.65], "Ni110": [7.46, 5.78, 0.17]}}, {"charge": "0", "unpaired_electrons": 0, "carriers": "on or beside the defect", "formation_energy_in_r2scan_ev": 5.75, "bonds_of_the_added_Ni": "N at 1.85, N at 1.88, N at 1.92, N at 2.24, Hf at 3.23 Å", "new_bonds_between_anions": ["N22–N23 at 1.40 Å"], "other_minima": [{"uncorrected_energy_over_this_in_hse06_ev": 0.55, "unpaired_electrons": 2}, {"uncorrected_energy_over_this_in_hse06_ev": 0.58, "unpaired_electrons": 0}, {"uncorrected_energy_over_this_in_hse06_ev": 0.96, "unpaired_electrons": 4}], "unpaired_electrons_tried_in_either_method": [0, 2, 4], "starts": {"HSE06": 4, "r²SCAN": 29}, "largest_force_ev_per_angstrom": 0.023, "relaxed_positions_of_atoms_that_moved_over_0.15_angstrom": {"Hf4": [5.61, 3.94, 9.94], "Hf6": [8.07, 7.5, 2.9], "Hf8": [6.73, -0.76, 10.88], "Hf10": [2.49, 4.0, 10.4], "Hf13": [10.48, 2.46, 8.63], "Hf16": [7.11, 2.67, 0.95], "Hf19": [4.78, 5.48, 1.72], "N22": [5.46, 5.45, 11.44], "N23": [5.01, 6.92, -0.05], "N30": [9.72, 3.7, 10.05], "N31": [3.93, 4.83, 9.0], "N34": [7.56, 5.67, 9.93], "N38": [6.99, 5.88, 1.94], "N39": [9.7, 5.52, 0.28], "O41": [4.51, 1.63, 3.85], "O42": [7.94, 5.73, 4.32], "O43": [3.1, 1.73, 1.67], "O46": [9.07, 2.94, 0.88], "O54": [3.55, 4.13, 5.68], "O57": [6.72, 0.73, 0.96], "O59": [5.38, 5.02, 3.72], "O66": [7.49, 3.41, 3.12], "O76": [5.24, 3.28, 1.74], "O77": [10.78, 3.37, 6.96], "O80": [1.16, 4.28, 5.02], "O81": [4.09, 3.01, 10.79], "O84": [6.74, 2.51, 10.76], "O85": [7.2, 8.48, 10.27], "O86": [5.95, 3.57, 7.72], "O87": [8.46, -0.33, 9.82], "O89": [8.65, 10.5, 0.25], "Si98": [6.92, 4.96, 3.36], "Si102": [9.23, 5.34, 10.19], "Si105": [7.16, 7.22, 9.24], "Si109": [4.02, 2.59, 2.64], "Ni110": [7.47, 5.77, 0.13]}}, {"charge": "−1", "unpaired_electrons": 3, "carriers": "on or beside the defect", "lowest_of_the_charges_tried_at_fermi_levels": "above 1.66 eV and below 1.82 eV", "formation_energy_in_r2scan_ev": 6.56, "correction_included_in_hse06_ev": 0.08, "bonds_of_the_added_Ni": "N at 1.84, N at 1.87, N at 1.96, N at 1.97 Å", "atoms_with_most_spin": [{"atom": "Ni110", "spin": 1.92}, {"atom": "N22", "spin": 0.27, "from_the_added_atom_angstrom": 1.9, "bonds": "Ni at 1.87, Hf at 2.07, Hf at 2.09, Hf at 2.28 Å"}, {"atom": "N23", "spin": 0.23, "from_the_added_atom_angstrom": 2.0, "bonds": "Ni at 1.97, Hf at 2.08, Hf at 2.15, Hf at 2.34 Å"}, {"atom": "N34", "spin": 0.22, "from_the_added_atom_angstrom": 1.8, "bonds": "Si at 1.71, Si at 1.71, Ni at 1.84 Å"}], "other_minima": [{"uncorrected_energy_over_this_in_hse06_ev": 0.06, "unpaired_electrons": 1}, {"uncorrected_energy_over_this_in_hse06_ev": 1.48, "unpaired_electrons": 1}, {"uncorrected_energy_over_this_in_hse06_ev": 2.79, "unpaired_electrons": 3, "carriers": "some trapped elsewhere in the film"}], "unpaired_electrons_tried_in_either_method": [1, 3], "starts": {"HSE06": 4, "r²SCAN": 19}, "largest_force_ev_per_angstrom": 0.035, "relaxed_positions_of_atoms_that_moved_over_0.15_angstrom": {"N34": [7.72, 6.12, 10.12], "N38": [7.04, 6.01, 1.83], "O44": [8.04, 7.51, 7.83]}}, {"charge": "−2", "unpaired_electrons": 2, "carriers": "on or beside the defect", "lowest_of_the_charges_tried_at_fermi_levels": "above 1.82 eV and below 4.23 eV", "formation_energy_in_r2scan_ev": 8.09, "correction_included_in_hse06_ev": 0.41, "bonds_of_the_added_Ni": "N at 1.90, N at 1.98, N at 1.98, N at 2.12 Å", "atoms_with_most_spin": [{"atom": "Ni110", "spin": 1.66}], "unpaired_electrons_tried_in_either_method": [0, 2], "starts": {"HSE06": 1, "r²SCAN": 14}, "largest_force_ev_per_angstrom": 0.015, "relaxed_positions_of_atoms_that_moved_over_0.15_angstrom": {"Hf19": [4.92, 5.33, 1.44], "N23": [5.05, 6.94, -0.14], "N27": [2.78, 3.78, 3.1], "N34": [7.71, 6.08, 9.98], "N38": [7.03, 6.03, 1.92], "O42": [7.91, 5.71, 4.33], "O44": [8.03, 7.6, 7.8], "O49": [10.31, 6.54, 9.46], "O59": [5.32, 5.03, 3.53], "O80": [1.28, 4.45, 5.37], "Si98": [6.89, 5.04, 3.29], "Si102": [9.29, 5.52, 10.21], "Ni110": [7.0, 6.14, -0.06]}}, {"charge": "−3", "unpaired_electrons": 1, "carriers": "on or beside the defect", "lowest_of_the_charges_tried_at_fermi_levels": "above 4.23 eV", "formation_energy_in_r2scan_ev": 11.55, "correction_included_in_hse06_ev": 1.05, "bonds_of_the_added_Ni": "N at 1.91, N at 1.96, N at 1.97 Å", "atoms_with_most_spin": [{"atom": "Ni110", "spin": 0.91}], "other_minima": [{"uncorrected_energy_over_this_in_hse06_ev": 0.09, "unpaired_electrons": 3, "carriers": "some trapped elsewhere in the film"}], "unpaired_electrons_tried_in_either_method": [1, 3], "starts": {"HSE06": 2, "r²SCAN": 16}, "largest_force_ev_per_angstrom": 0.043, "relaxed_positions_of_atoms_that_moved_over_0.15_angstrom": {"Hf6": [8.08, 7.49, 2.85], "Hf19": [4.99, 5.41, 1.29], "N23": [4.85, 7.0, -0.15], "N27": [2.75, 3.75, 3.11], "N34": [7.73, 6.05, 9.96], "N38": [7.02, 5.97, 1.94], "N39": [10.04, 5.59, 0.18], "O42": [7.83, 5.69, 4.36], "O44": [8.0, 7.59, 7.81], "O49": [10.31, 6.53, 9.42], "O51": [3.02, 4.93, 0.75], "O59": [5.25, 5.04, 3.51], "O80": [1.28, 4.51, 5.35], "Si98": [6.82, 5.01, 3.31], "Si102": [9.29, 5.51, 10.18], "Ni110": [7.25, 5.9, -0.01]}}]}